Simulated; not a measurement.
{"formula": "InF3", "space_group": "R-3c", "property": "relaxed structure and ground state", "method": {"name": "PBE+D3", "program": "dft", "in_general": "The crystal is relaxed with density functional theory in a plane-wave PAW code, using PBE+D3, with spin. That is PBE, a GGA functional, with the D3(BJ) correction for dispersion forces. DFT starts from a learned potential's guess (PET-MAD or PET-OMat) where that lies near the starting structure, and from the starting structure too where the guess goes far. A few collinear magnetic orders are tried wherever a moment survives, and the relaxation keeps the starting symmetry unless such an order lowers it. All this is at 0 K, for perfectly ordered crystals, without zero-point energy, spin–orbit coupling or a Hubbard U."}, "structure": {"cell": {"a": 5.336, "c": 14.725}, "sites": [["In", "6b", 0, 0, 0], ["F", "18e", 0.3634, 0, 0.25]], "relaxed_in": "PBE+D3", "starting_structure": "a measured one from the Crystallography Open Database", "before_relaxation": {"space_group": "R-3c", "cell": {"a": 5.41, "c": 14.377}, "sites": [["In", "6b", 0, 0, 0], ["F", "18e", 0.3916, 0, 0.25]]}}, "values": {"volume_Å3_per_atom": 15.13, "density_g_per_cm3": 4.71, "formation_energy_eV_per_atom": -2.505, "band_gap_eV": 4.1, "least_direct_gap_eV": 4.15, "magnetic_order": "none"}, "measured": ["Measured at an unlisted temperature: a = 5.410 Å and c = 14.377 Å (Hoppe and Kissel, Journal of Fluorine Chemistry 24, 327, 1984; COD 1535574). The relaxed volume is 0.4% smaller. In the measured cell, the relaxed fractional coordinates put every atom within 0.16 Å of its measured place."], "notes_on_the_results": {"notes": ["Relaxed InF₃: space group R-3c, 8 atoms in the primitive cell, 15.13 Å³ per atom, 4.71 g/cm³", "Neighbours: In has 6 F at 2.10 Å [InF₆ octahedron]. F has 2 In at 2.10 Å (139° apart). The shortest In–In distance is 3.94 Å.", "DFT ends in this structure both from the starting structure and from a learned potential's guess.", "Formation energy: −2.505 eV per atom, from fcc In (space group Fm-3m, not its usual form) and F₂ molecules.", "Magnetism: no moments survive from a start with parallel spins.", "Band gap (PBE+D3): 4.10 eV, indirect, from the zone-boundary point k = (0, 0.5, 1) to Γ. The least direct gap is 4.15 eV, at Γ. Here k is in the reciprocal axes of the conventional cell."]}, "run_times": {"this_calculation": ["PBE+D3 single point, 3 runs (8 atoms): from 2 s to 3 s (both of those: 108 k-points, spin-polarised) on 4 vCPUs (AMD EPYC), summing to 7 s.", "PBE+D3 relaxation, 2 runs (8 atoms): 5 s (108 k-points, 6 steps) and 5 s (4×4×4 k-mesh, 7 steps) on 4 vCPUs (AMD EPYC).", "PBE+D3 single point with band energies, 2 runs (8 atoms, 108 k-points): 2 s (bands at 8 k-points) and 3 s (bands at 66 k-points) on 4 vCPUs.", "s-dftd3, D3 dispersion energies at several volumes (8 atoms): 1 s on 4 vCPUs (AMD EPYC).", "Together these used 92 vCPU-seconds."]}}